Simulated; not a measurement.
{"formula": "SiO2", "space_group": "C2/m", "property": "orbital make-up of the electronic states", "method": {"name": "r²SCAN, with Löwdin's projections of the states", "program": "our DFT code", "known_error": "In our tests on 61 crystals, our DFT code and VASP agreed within 0.05 eV on a centre and 1 point on a share nine times in ten, but another choice of orbitals often changes a share by 10 to 60% of itself, and typically moves a centre by 0.1 eV, or by 0.3 for an early metal's d and 0.7 for a metal's p."}, "notes": ["Our DFT code projects the states on free atoms' orbitals, made orthogonal by Löwdin's method, and our own script averages over energy, so counts and shares are approximate.", "A shell's centre is the mean energy of the middle 80% of its filled states, over all its element's atoms, and its marks are the means around their 10% and 90% points. Its count includes its share of the bonds, so a formally empty shell has one too.", "What a shell has below the lowest energy that is counted, as in the 2s bands of N, O and F, is left out, so its count can be short.", "Energies are from the valence-band top, and states are counted down to −12 eV. A shell may have gaps between its marks, so its centre is a mean and needn't be a level. Weight in a distant band can pull a mark far out, and the centre too.", "The shares of the highest filled and the lowest empty state are means over any states that are degenerate with them. Those within 0.3 eV can differ, since a flatter band nearby can outweigh that state.", "The remaining notes are on the crystal's structure and ground state.", "A real form can lie above another if it is made at high pressure or temperature. DFT can also misrank two forms, as r²SCAN puts rutile above anatase, and hcp Co above bcc.", "The gap in r²SCAN is typically 20 to 30% too narrow, by our tests."], "caution": "Some of these results are doubtful; see the notes after them.", "values": {"filled_shells": {"Si 3p": {"electrons_per_atom": 0.9, "centre_eV": -4.5, "lower_mark_eV": -6.7, "upper_mark_eV": -1.7}, "O 2p": {"electrons_per_atom": 5.2, "centre_eV": -2.64, "lower_mark_eV": -6.7, "upper_mark_eV": -0.4}}, "shares_within_0.3_eV_of_the_valence_band_top_percent": {"O 2p": 98, "Si 3p": 1, "the rest": 1}, "shares_within_0.3_eV_of_the_conduction_band_bottom_percent": {"Si 3p": 7, "O 2p": 5, "the rest": 88}, "shares_of_the_highest_filled_state_percent": {"O 2p": 99, "the rest": 1}, "shares_of_the_lowest_empty_state_percent": {"O 2p": 4, "Si 3p": 1, "the rest": 95}}, "structure": {"cell": {"a": 18.711, "b": 13.549, "c": 7.631, "beta": 101.29}, "sites": [["Si", "8j", 0.0147, 0.1123, 0.8006], ["Si", "8j", 0.1449, 0.1151, 0.3991], ["Si", "8j", 0.1625, 0.2044, 0.7686], ["Si", "8j", 0.246, 0.114, 0.1211], ["O", "4g", 0, 0.1232, 0], ["O", "4i", 0.0401, 0, 0.7704], ["O", "4i", 0.1576, 0, 0.4491], ["O", "4i", 0.2695, 0, 0.1503], ["O", "8j", 0.0589, 0.1379, 0.3404], ["O", "8j", 0.0774, 0.1877, 0.7714], ["O", "8j", 0.1778, 0.1803, 0.5722], ["O", "8j", 0.1827, 0.3184, 0.8162], ["O", "8j", 0.185, 0.1423, 0.2366], ["O", "8j", 0.2123, 0.1328, 0.9125]], "relaxed_in": "r²SCAN", "starting_structure": "a measured one from the Crystallography Open Database"}, "ground_state": {"method": "r²SCAN", "program": "our DFT code", "energy_above_hull_meV_per_atom": 20, "magnetic_order": "none"}, "notes_on_the_results": {"notes": ["The rest of the states lies in shells that aren't named, such as most elements' outer s, or in no orbital, as between the atoms. At the conduction-band bottom it is so large that the named shells are a poor description.", "The remaining notes are on the crystal's structure and ground state.", "The crystal lies 20 meV per atom above another structure of this formula, a measured one (COD 9005017) in space group P3_221."]}, "run_times": {"this_property": ["Our DFT code, r²SCAN single point with density of states (48 atoms, 36 k-points, 200-point k-mesh for the density of states): 90 s on 16 vCPUs (AMD EPYC)."]}}